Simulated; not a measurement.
{"formula": "HfRh4In3", "space_group": "I4/mmm", "property": "relaxed structure and formation energy", "method": {"name": "r²SCAN", "program": "dft", "known_error": "On alloys and other crystals with few anions or none in our tests, it missed measured formation enthalpies by 0.05 eV per atom and volumes by 1.5% on average. Its competing phases and elements may have used one too. Put on one zero, their energies agreed within 0.13 meV per atom in nine of ten, but about one magnetic run in fifty ended in another state."}, "notes": ["A learned potential took the relaxation's first steps, and DFT finished it. No distortion of lower symmetry was looked for, except any that an order of spins or orbitals brings, so the crystal may be unstable against one.", "The values with spin–orbit coupling rest on a further run, with no atom moved. All the others leave it out.", "The hull is built from a list of measured and predicted phases of these elements, in the same method. Most of those were relaxed by a learned potential and then loosely by DFT, which in a few left the potential's cell as it was.", "In our tests the cohesive energies of 22 transition metals missed by 0.4 eV per atom on average, and a compound carries its elements' errors in proportion.", "The states at the Fermi level are averaged over about 0.1 eV.", "A label such as In1 counts that element's sites, in the structure's order.", "The formation energy is relative to hcp Hf, fcc Rh and tetragonal In.", "Our list of phases has no other structure of this formula, so none was compared."], "values": {"formation_energy_eV_per_atom": -0.703, "energy_above_hull_meV_per_atom": 0, "cohesive_energy_eV_per_atom": 5.12, "band_gap_eV": 0.0, "states_at_fermi_level_per_eV_per_atom": 0.37, "unenhanced_sommerfeld_coefficient_mJ_per_K2_per_mol_of_atoms": 0.88, "density_g_per_cm3": 11.72, "volume_Å3_per_atom": 16.56, "magnetic_order": "none", "formation_energy_with_spin_orbit_eV_per_atom": -0.705, "band_gap_with_spin_orbit_eV": 0.0, "states_at_fermi_level_with_spin_orbit_per_eV_per_atom": 0.38, "dimensions_of_bonding": 3, "is_polar": false, "nearest_neighbours_Å": {"Hf–Rh": 2.77, "Rh–In": 2.77}, "neighbours": {"Hf": "8 Rh at 2.77 Å and 6 In (4 at 3.10 and 2 at 3.46 Å)", "Rh": "2 Hf at 2.77 Å, 6 In (2 at 2.77, 2 at 2.80 and 2 at 2.81 Å) and 4 Rh at 3.10 Å", "In1": "8 Rh at 2.77 Å and 4 Hf at 3.10 Å", "In2": "8 Rh (4 at 2.80 and 4 at 2.81 Å), 5 In (4 at 3.10 and 1 at 3.45 Å) and 1 Hf at 3.46 Å"}, "lowest_mixture_of_other_formulas": [{"formula": "HfRh6In5", "space_group": "Cmmm", "share_of_atoms": 0.75, "formation_energy_eV_per_atom": -0.644, "structure_is_from": "Alexandria"}, {"formula": "Rh2HfIn", "space_group": "I4/mmm", "share_of_atoms": 0.25, "formation_energy_eV_per_atom": -0.871, "structure_is_from": "OQMD"}], "energy_above_that_mixture_meV_per_atom": -2}, "structure": {"cell": {"a": 4.378, "c": 13.824}, "sites": [["Hf", "2a", 0, 0, 0], ["Rh", "8g", 0, 0.5, 0.1234], ["In", "2b", 0, 0, 0.5], ["In", "4e", 0, 0, 0.2506]], "relaxed_in": "r²SCAN", "before_relaxation": {"source": "a calculated one from the Alexandria database", "space_group": "I4/mmm", "cell": {"a": 4.4, "c": 14.032}, "sites": [["Hf", "2a", 0, 0, 0], ["Rh", "8g", 0, 0.5, 0.1227], ["In", "2b", 0, 0, 0.5], ["In", "4e", 0, 0, 0.2505]]}}, "notes_on_the_results": {"notes": ["The relaxed crystal is itself among the listed phases, one from Alexandria.", "No lower state came from starting with parallel spins."]}, "run_times": {"relaxation_and_ground_state": ["The learned potential PET-MAD, first guess at the structure, which DFT may not use (8 atoms): 12 s on 4 vCPUs (Intel Xeon).", "r²SCAN single point, 5 runs (8 atoms): from 7 s (243 k-points, light settings) to 18 s (800 k-points) on 4 vCPUs (AMD EPYC), summing to 56 s.", "r²SCAN relaxation (8 atoms, 288 k-points, 6 steps): 34 s on 4 vCPUs (Intel Xeon).", "r²SCAN single point with band energies (8 atoms, 400 k-points, bands at 172 k-points): 22 s on 4 vCPUs (AMD EPYC).", "r²SCAN single point with density of states (8 atoms, 147 k-points, 1,176-point k-mesh for the density of states): 18 s on 4 vCPUs (Intel Xeon).", "r²SCAN+SOC single point with density of states (8 atoms, 147 k-points, 1,176-point k-mesh for the density of states): 16 s on 16 vCPUs (AMD EPYC).", "Together these used 14 vCPU-minutes."]}}